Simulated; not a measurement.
{"formula": "Al2CS", "space_group": "I-42d", "property": "second-order optical susceptibility", "method": {"name": "r²SCAN perturbation theory to third order, for the electrons at low frequency with the ions held", "program": "The DFT code, with our own scripts for the figures over directions", "known_error": "In our tests on 17 crystals with gaps over 1.5 eV in r²SCAN, a main entry was typically 15% from the one measured with infrared light and at worst 3 times it, in NaNO₂, and small entries were far rougher."}, "notes": ["The response has local fields but no excitons, and keeps r²SCAN's own gap, which is about 2.1 eV on its k-mesh, though a mesh can miss the band edges.", "d is half of χ⁽²⁾, in Voigt's notation with x, y and z along a, b and c. Symmetry, and Kleinman's at low frequency, gives the entries that aren't listed, and all change sign in the inverted crystal.", "A powder's d is Kurtz and Perry's root mean square over orientations, which ignores phase matching. The largest d is a size, without its sign.", "A direction in square brackets is a lattice vector's.", "The remaining notes are on the crystal's structure and ground state.", "The gap in r²SCAN is typically 20 to 30% too narrow, by our tests."], "values": {"powder_d_pm_per_V": 7.49, "largest_d_with_pump_and_harmonic_polarised_alike_pm_per_V": 10.2, "light_polarised_for_that_d": "along [221]", "d_pm_per_V": {"d14": -8.86}, "refractive_indices_for_light_polarised": {"across c": 2.475, "along c": 2.411}, "miller_ratio_pm_per_V": 0.059}, "structure": {"cell": {"a": 5.015, "c": 9.681}, "sites": [["Al", "8d", 0.1762, 0.25, 0.125], ["C", "4a", 0, 0, 0], ["S", "4b", 0, 0, 0.5]], "relaxed_in": "r²SCAN", "starting_structure": "a calculated one from the Open Quantum Materials Database"}, "ground_state": {"method": "r²SCAN", "program": "dft", "energy_above_hull_meV_per_atom": 0, "magnetic_order": "none"}, "notes_on_the_results": {"notes": ["Miller's ratio is the powder's d over the cube of the mean linear susceptibility. The run bounds its own numerical error at 0.02 pm/V in an entry of d."]}, "run_times": {"this_property": ["r²SCAN DFPT Raman tensors and χ⁽²⁾ with their ground state (8 atoms, 5×5×5 k-mesh, 8×8×8 k-mesh for the field's response in a reduced basis): 2.7 min on 16 vCPUs (AMD EPYC)."]}}